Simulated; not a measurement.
{"formula": "LaNi2Cu", "space_group": "R-3m", "property": "Bader charges", "method": {"name": "r²SCAN, with Bader's analysis of the density", "program": "our DFT code", "known_error": "In our tests on over 100 crystals, our DFT code's and VASP's mean charges of an element differed by 0.01 e in the median, and by about 0.3 e at most, in perchlorates, where our DFT code's match a calculation with all the electrons."}, "notes": ["A Bader charge is not an oxidation state: in a salt it's usually smaller, and in an alloy it also counts how the atoms share the space.", "Our own script averages the atoms' charges, and gives any maximum of the density on a bond between two like atoms of a non-metal or metalloid to those atoms.", "Electrons between the atoms, as in an electride, count as an atom's unless the density has a maximum there."], "structure": {"cell": {"a": 4.151, "c": 14.054}, "sites": [["La", "3a", 0, 0, 0], ["Ni", "6c", 0, 0, 0.1895], ["Cu", "3b", 0, 0, 0.5]], "relaxed_in": "r²SCAN", "starting_structure": "a calculated one from the Alexandria database"}, "values": {"mean_charges_e": {"La": 1.4, "Ni": -0.52, "Cu": -0.35}, "mean_basin_volumes_Å3": {"La": 22.8, "Ni": 15.6, "Cu": 16.0}}, "ground_state": {"method": "r²SCAN", "program": "our DFT code", "energy_above_hull_meV_per_atom": 14, "magnetic_order": "none"}, "run_times": {"this_property": ["Our DFT code, r²SCAN single point with Bader charges (4 atoms, 3,584 k-points): 42 s on 4 vCPUs (AMD EPYC)."]}}